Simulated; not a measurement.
{"formula": "BiAsS3", "space_group": "Pnma", "property": "spin–orbit splittings at the band edges", "method": {"name": "r²SCAN with spin–orbit coupling", "program": "dft", "known_error": "In our tests on 11 semiconductors with no atom heavier than tellurium, r²SCAN's split-off energies were typically 5% under the measured ones (in Carrier and Wei, arXiv:cond-mat/0403409), while its gaps are usually too narrow, and its spin splittings have had only one test against measurement (Sakano et al., arXiv:1205.3005)."}, "notes": ["The bands, and so the gap, were made self-consistent with spin–orbit coupling, with no atom moved.", "The crystal has an inversion, which with time reversal keeps every level twofold, so no band's spins are split.", "The remaining notes are on the crystal's structure and ground state.", "The ground state's two gaps alone don't show whether spin–orbit coupling has inverted the bands.", "Without spin–orbit coupling, the gap in r²SCAN+rVV10 of a compound of Pb, Bi or Po can be far wider than the real one, as it is in PbTe and Bi₂Te₃.", "With spin–orbit coupling a gap in r²SCAN+rVV10 is usually too narrow, unless the bands are inverted, so it needn't be nearer the real one than the gap without."], "caution": "Some of these results are doubtful; see the notes after them.", "values": {"r²SCAN_gap_without_the_coupling_eV": 0.91, "r²SCAN_gap_with_the_coupling_eV": 0.36, "valence_top_at": "Γ", "conduction_bottom_at": "Γ", "valence_spin_splitting_meV": 0, "valence_spin_splitting_coefficient_α_eV_Å": 0, "conduction_spin_splitting_meV": 0, "conduction_spin_splitting_coefficient_α_eV_Å": 0}, "structure": {"cell": {"a": 7.889, "b": 9.791, "c": 6.417}, "sites": [["Bi", "4a", 0, 0, 0], ["As", "4c", 0.0192, 0.25, 0.483], ["S", "4c", 0.1103, 0.25, 0.8186], ["S", "8d", 0.1764, 0.0733, 0.3614]], "relaxed_in": "r²SCAN+rVV10", "starting_structure": "a calculated one from the Alexandria database"}, "ground_state": {"method": "r²SCAN+rVV10", "program": "dft", "energy_above_hull_meV_per_atom": 45, "magnetic_order": "none"}, "notes_on_the_results": {"notes": ["In so narrow a gap the coupling may have inverted the bands, which this calculation doesn't check.", "Without the coupling, neither edge is a threefold level that lies clear of the other bands, so no split-off energy is given.", "The remaining notes are on the crystal's structure and ground state.", "The crystal's relaxation began in space group Pna2_1 with 20 atoms in the primitive cell, and ended within 0.03 Å of the higher symmetry of space group Pnma."]}, "run_times": {"this_property": ["r²SCAN single point, 2 runs (20 atoms): 15 s (24 k-points) and 41 s (72 k-points) on 4 vCPUs (AMD EPYC).", "r²SCAN single point with band energies (20 atoms, 54 k-points, bands at 72 k-points): 24 s on 16 vCPUs (AMD EPYC).", "r²SCAN single point with band energies (20 atoms, 54 k-points, bands at 4 k-points): 32 s on 4 vCPUs (AMD EPYC).", "r²SCAN+SOC single point with band energies (20 atoms, 36 k-points, with a search for the band edges over many further k-points): 31 s on 16 vCPUs (AMD EPYC).", "Together these used 21 vCPU-minutes."]}}